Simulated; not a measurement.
{"formula": "V2Pd3Pt", "space_group": "Pmm2", "property": "magnetic ground state among collinear orders", "method": {"name": "r²SCAN", "program": "dft", "known_error": "On metals of V to Ni other than oxides and halides in our tests, it told rightly whether a magnet has a net moment or is an antiferromagnet in 82 of 96, made strong magnets' net moments 14% too large on average, and gave moments to 13 of 22 that have no magnetic order. Its competing phases and elements may have used any of our builds. Put on one zero, their energies agreed within 0.13 meV per atom in nine of ten, but about one magnetic run in fifty ended in another state."}, "notes": ["The moments are spins alone, and a site's is that within a sphere whose radius is about 0.4 of its atom's shortest bond.", "A label such as V1 counts that element's sites, in the structure's order.", "The values with spin–orbit coupling rest on a further run, with no atom moved and the spins started along c. All the others leave it out.", "Plain r²SCAN's moments in the antiferromagnetic metals that we tested were about right where the measured ones are large, but 1 to 2 μB too high where those are about 2 μB or less. Plain r²SCAN also gives moments, small or large, to many metals that have no magnetic order."], "caution": "Some of these results are doubtful; see the notes after them.", "structure": {"cell": {"a": 2.739, "b": 3.812, "c": 8.297}, "sites": [["V", "1a", 0, 0, 0], ["V", "1d", 0.5, 0.5, 0.4977], ["Pd", "1a", 0, 0, 0.3369], ["Pd", "1a", 0, 0, 0.661], ["Pd", "1d", 0.5, 0.5, 0.8314], ["Pt", "1d", 0.5, 0.5, 0.1592]], "relaxed_in": "r²SCAN", "starting_structure": "a calculated one from the Open Quantum Materials Database"}, "values": {"magnetic_order": "antiferromagnetic", "kind_of_order_is_decided_in_this_method": true, "net_moment_μB_per_formula_unit": 0.0, "site_moments_μB": {"V1": [1.4, -1.4], "V2": [1.48, -1.48], "Pd1": [0.06, -0.06], "Pd2": [0.07, -0.07], "Pd3": [0.07, -0.07], "Pt": [0.07, -0.07]}, "with_spin_orbit": {"sizes_of_spin_moments_μB": {"V": {"from": 1.38, "to": 1.49}}}, "without_it_on_the_same_k_points": {"sizes_of_spin_moments_μB": {"V": {"from": 1.39, "to": 1.49}}}, "list_of_orders": [{"order": "the ground state's order (spins opposed in all of the V1–V1 pairs at 2.78 Å, all of the V2–V2 pairs at 2.78 Å, all of the V1–V1 pairs at 3.72 Å, all of the V2–V2 pairs at 3.72 Å and half of the V1–V2 pairs at 4.75 Å)", "energy_meV_per_magnetic_atom": -50}, {"order": "spins opposed in none of the V1–V1 pairs at 2.78 Å, all of the V2–V2 pairs at 2.78 Å, all of the V1–V1 pairs at 3.72 Å, all of the V2–V2 pairs at 3.72 Å and half of the V1–V2 pairs at 4.75 Å", "energy_meV_per_magnetic_atom": -32}, {"order": "spins opposed in all of the V1–V1 pairs at 2.78 Å, all of the V2–V2 pairs at 2.78 Å, all of the V1–V1 pairs at 3.72 Å, none of the V2–V2 pairs at 3.72 Å and half of the V1–V2 pairs at 4.75 Å", "energy_meV_per_magnetic_atom": -30}, {"order": "spins opposed in none of the V1–V1 pairs at 2.78 Å, none of the V2–V2 pairs at 2.78 Å, none of the V1–V1 pairs at 3.72 Å, none of the V2–V2 pairs at 3.72 Å and all of the V1–V2 pairs at 4.75 Å (1.1 μB on V)", "energy_meV_per_magnetic_atom": 0}]}, "ground_state": {"method": "r²SCAN", "program": "dft", "energy_above_hull_meV_per_atom": 11}, "notes_on_the_results": {"notes": ["By their coarse meshes of k-points, the list's energies can be several meV off.", "Spins are opposed in all of the V1–V1 pairs at 2.74 Å and in all of the V2–V2 pairs at 2.74 Å. The spins form alternating (110) layers, 2.2 Å apart.", "This is the lowest state found from 12 collinear starts. The list's distances and energies, per V, are from rougher runs with fewer k-points, on the structure relaxed from parallel spins. With the two compared states relaxed and with the full k-points, this state lies 70 meV per V below the state that parallel spins led to. Some spins of a parallel start turned over by themselves, so there is no relaxed parallel state to compare with. The list leaves out further states, from −21 up.", "In its magnetic order, a distortion strains the crystal by up to 0.2%, which is averaged out in the structure that is given."]}}